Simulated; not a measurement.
{"formula": "Cu3Sb(PO4)4", "space_group": "Pm", "property": "electric field gradients and quadrupole couplings", "method": {"name": "r²SCAN", "program": "dft", "known_error": "In our tests on 74 crystals, none a known magnet or with a U, 83 quadrupole couplings lay typically 10% from the measured ones, but small ones can be far off, and in four salts with nearly degenerate d orbitals Fe's Mössbauer splittings were mostly 1.6 to 3 times too large."}, "notes": ["The gradients are for atoms at rest. Vzz is the tensor's principal value of largest size. A coupling is the size of eQVzz/h, for the isotope's tabulated quadrupole moment Q (Stone, IAEA, INDC(NDS)-0833, 2021). A site's number counts its element's sites in the structure's order.", "Spin–orbit coupling is left out, which can move the gradients at and beside Sb. In our tests it moved some heavy elements' by next to nothing, and Bi's in Bi₂Se₃ by over half.", "The remaining notes are on the crystal's structure and ground state.", "r²SCAN can choose the wrong magnetic order, or give one to a crystal that really has none."], "caution": "Some of these results are doubtful; see the notes after them.", "values": {"sites": {"Cu1": {"Vzz_1e21_V_per_m2": 4.29, "asymmetry": 0.56, "Vzz_axis": "towards a neighbouring O", "isotope": "63Cu", "quadrupole_coupling_size_MHz": 22.8, "highest_NQR_line_MHz": 12.0}, "Cu2": {"Vzz_1e21_V_per_m2": 14.3, "asymmetry": 0.44, "Vzz_axis": "towards a neighbouring O", "isotope": "63Cu", "quadrupole_coupling_size_MHz": 76.1, "highest_NQR_line_MHz": 39.2}, "Cu3": {"Vzz_1e21_V_per_m2": 14.7, "asymmetry": 0.66, "Vzz_axis": "towards a neighbouring O", "isotope": "63Cu", "quadrupole_coupling_size_MHz": 78.2, "highest_NQR_line_MHz": 41.8}, "Sb": {"Vzz_1e21_V_per_m2": 12.3, "asymmetry": 0.25, "isotope": "121Sb", "quadrupole_coupling_size_MHz": 161, "highest_NQR_line_MHz": 47.8}, "P1": {"Vzz_1e21_V_per_m2": 1.26, "asymmetry": 0.53}, "P2": {"Vzz_1e21_V_per_m2": -5.56, "asymmetry": 0.33}, "P3": {"Vzz_1e21_V_per_m2": 4.75, "asymmetry": 0.11}, "P4": {"Vzz_1e21_V_per_m2": -5.05, "asymmetry": 0.24}, "O1": {"Vzz_1e21_V_per_m2": 9.69, "asymmetry": 0.44, "isotope": "17O", "quadrupole_coupling_size_MHz": 6.0, "highest_NQR_line_MHz": 1.74}, "O2": {"Vzz_1e21_V_per_m2": 9.84, "asymmetry": 0.48, "isotope": "17O", "quadrupole_coupling_size_MHz": 6.09, "highest_NQR_line_MHz": 1.75}, "O3": {"Vzz_1e21_V_per_m2": 9.68, "asymmetry": 0.52, "isotope": "17O", "quadrupole_coupling_size_MHz": 5.99, "highest_NQR_line_MHz": 1.71}, "O4": {"Vzz_1e21_V_per_m2": 9.89, "asymmetry": 0.5, "isotope": "17O", "quadrupole_coupling_size_MHz": 6.12, "highest_NQR_line_MHz": 1.76}, "O5": {"Vzz_1e21_V_per_m2": 13.6, "asymmetry": 0.63, "isotope": "17O", "quadrupole_coupling_size_MHz": 8.42, "highest_NQR_line_MHz": 2.37}, "O6": {"Vzz_1e21_V_per_m2": 9.98, "asymmetry": 0.22, "isotope": "17O", "quadrupole_coupling_size_MHz": 6.18, "highest_NQR_line_MHz": 1.83}, "O7": {"Vzz_1e21_V_per_m2": 14.1, "asymmetry": 0.29, "isotope": "17O", "quadrupole_coupling_size_MHz": 8.73, "highest_NQR_line_MHz": 2.58}, "O8": {"Vzz_1e21_V_per_m2": 9.01, "asymmetry": 0.81, "isotope": "17O", "quadrupole_coupling_size_MHz": 5.58, "highest_NQR_line_MHz": 1.52}, "O9": {"Vzz_1e21_V_per_m2": -9.15, "asymmetry": 0.77, "isotope": "17O", "quadrupole_coupling_size_MHz": 5.66, "highest_NQR_line_MHz": 1.56}, "O10": {"Vzz_1e21_V_per_m2": -10.1, "asymmetry": 0.74, "isotope": "17O", "quadrupole_coupling_size_MHz": 6.22, "highest_NQR_line_MHz": 1.72}, "O11": {"Vzz_1e21_V_per_m2": -10.5, "asymmetry": 0.22, "isotope": "17O", "quadrupole_coupling_size_MHz": 6.49, "highest_NQR_line_MHz": 1.93}, "O12": {"Vzz_1e21_V_per_m2": 13.2, "asymmetry": 0.65, "isotope": "17O", "quadrupole_coupling_size_MHz": 8.2, "highest_NQR_line_MHz": 2.3}}}, "structure": {"cell": {"a": 4.796, "b": 5.853, "c": 9.66, "beta": 91.62}, "sites": [["Cu", "1a", 0, 0, 0], ["Cu", "1a", 0.3223, 0, 0.518], ["Cu", "1b", 0.5251, 0.5, 0.9532], ["Sb", "1b", 0.8661, 0.5, 0.4404], ["P", "1a", 0.5413, 0, 0.822], ["P", "1a", 0.8269, 0, 0.3087], ["P", "1b", 0.0574, 0.5, 0.1279], ["P", "1b", 0.3059, 0.5, 0.6389], ["O", "1a", 0.1341, 0, 0.3453], ["O", "1a", 0.2289, 0, 0.8425], ["O", "1a", 0.5814, 0, 0.6646], ["O", "1a", 0.7576, 0, 0.1576], ["O", "1b", 0.1279, 0.5, 0.2923], ["O", "1b", 0.2814, 0.5, 0.7908], ["O", "1b", 0.6129, 0.5, 0.5963], ["O", "1b", 0.7414, 0.5, 0.1198], ["O", "2c", 0.1991, 0.2909, 0.066], ["O", "2c", 0.1379, 0.3029, 0.5615], ["O", "2c", 0.702, 0.2035, 0.8915], ["O", "2c", 0.6792, 0.2114, 0.3831]], "relaxed_in": "r²SCAN", "starting_structure": "a calculated one from the Materials Project"}, "ground_state": {"method": "r²SCAN", "program": "dft", "energy_above_hull_meV_per_atom": 81, "magnetic_order": "antiferromagnetic"}, "notes_on_the_results": {"notes": ["By Löwdin's projections, Cu1's d orbitals hold 9.03 electrons, and dxy + dx²−y² − (dxz + dyz)/2 − dz² is +0.24, with z along the axis of Vzz; Cu2's d orbitals hold 9.26 electrons, and dxy + dx²−y² − (dxz + dyz)/2 − dz² is +0.65, with z along the axis of Vzz; Cu3's d orbitals hold 9.14 electrons, and dxy + dx²−y² − (dxz + dyz)/2 − dz² is +0.50, with z along the axis of Vzz. These counts move charge from anions to cations, so they compare only between sites with like neighbours, and to about 0.03 electron. A positive imbalance makes Vzz more positive, but uneven p orbitals, which aren't counted, often outweigh it.", "The gradients are those of the magnetic state, whose order, uneven filling of the orbitals or slight distortion can give a site a gradient or an asymmetry that the structure's symmetry forbids. Where it makes a site's atoms differ, the largest is given. Vzz runs from −9.15 to +8.79 at O9. An NQR line leaves out the hyperfine field of that order, which would split it.", "Where the asymmetry is near 1, Vzz's sign and axis say little.", "The remaining notes are on the crystal's structure and ground state.", "In its magnetic order, a distortion strains the crystal by up to 0.4% and shifts atoms by up to 0.06 Å, which is averaged out in the structure that is given.", "The ground state's band edges weren't searched for again with spin–orbit coupling, so its gap with that may be too wide.", "Without a U, the gap in r²SCAN of a compound with moments on an open d shell can be several times too narrow."]}, "run_times": {"this_property": ["r²SCAN single point with electric field gradients (48 atoms, 168 k-points, spin-polarised): 8.8 min on 16 vCPUs (AMD EPYC).", "r²SCAN single point (48 atoms, 168 k-points, spin-polarised): 11 min on 16 vCPUs (AMD EPYC).", "Together these used 5.4 vCPU-hours."]}}